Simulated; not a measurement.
{"formula": "Y2MgVO6", "space_group": "P2_1/c", "property": "relaxed structure and formation energy", "method": {"name": "r²SCAN+U (U = 1 eV on V)", "program": "dft", "known_error": "On oxides and halides with a U in our tests, it missed measured formation enthalpies by 0.03 eV per atom and volumes by 1% on average. Its competing phases and elements may have used one too. Put on one zero, their energies agreed within 0.13 meV per atom in nine of ten, but about one magnetic run in fifty ended in another state."}, "notes": ["A learned potential took the relaxation's first steps, and DFT finished it. No distortion of lower symmetry was looked for, except any that an order of spins or orbitals brings, so the crystal may be unstable against one.", "The hull is built from a list of measured and predicted phases of these elements, in the same method. Most of those were relaxed by a learned potential and then loosely by DFT, which in a few left the potential's cell as it was.", "The energies of the metals with a U, and of O₂, F₂ and Cl₂, each have a shift that is fitted to measured formation enthalpies.", "A label such as O1 counts that element's sites, in the structure's order.", "The formation energy is relative to hcp Y (ferromagnetic in r²SCAN, unlike the real metal; the moments lower that metal by about 40 meV per Y atom), hcp Mg, V's fitted energy and O₂'s fitted energy.", "Its gap is called direct or indirect in the zone of the magnetic cell, which is twice as large as the crystal's primitive cell and folds its bands.", "In our tests on six oxides and oxyhalides of Ti or V with one d electron, the gap in r²SCAN with a U was 0.1 to 0.7 eV too narrow in three, but about 0.8 too wide in the three whose measured gaps are only 0.1 to 0.2 eV.", "r²SCAN+U can choose the wrong magnetic order, or give one to a crystal that really has none.", "A U can give moments to a compound with one d electron that really has none, as it does the metal SrVO₃, and VO₂, whose ions really pair."], "caution": "Some of these results are doubtful; see the notes after them.", "structure": {"cell": {"a": 5.282, "b": 5.609, "c": 9.129, "beta": 124.96}, "sites": [["Y", "4e", 0.2265, 0.0688, 0.7482], ["Mg", "2a", 0, 0, 0], ["V", "2d", 0.5, 0, 0.5], ["O", "4e", 0.1455, 0.1906, 0.4463], ["O", "4e", 0.2529, 0.7036, 0.4398], ["O", "4e", 0.3708, 0.0366, 0.2623]], "relaxed_in": "r²SCAN+U (U = 1 eV on V)", "before_relaxation": {"source": "a calculated one from the Alexandria database", "space_group": "P2_1/c", "cell": {"a": 5.343, "b": 5.667, "c": 9.253, "beta": 124.76}, "sites": [["Y", "4e", 0.2253, 0.0678, 0.7477], ["Mg", "2a", 0, 0, 0], ["V", "2d", 0.5, 0, 0.5], ["O", "4e", 0.1441, 0.1913, 0.4448], ["O", "4e", 0.2495, 0.7039, 0.4375], ["O", "4e", 0.3738, 0.0393, 0.262]]}}, "values": {"formation_energy_eV_per_atom": -3.383, "energy_above_hull_meV_per_atom": 5, "band_gap_eV": 1.35, "gap_is_direct": false, "least_direct_gap_eV": 1.36, "density_g_per_cm3": 5.23, "volume_Å3_per_atom": 11.08, "magnetic_order": "antiferromagnetic", "kind_of_order_is_decided_in_this_method": true, "net_moment_μB_per_formula_unit": 0.0, "dimensions_of_bonding": 3, "is_polar": false, "nearest_neighbours_Å": {"V–O": 1.88, "Mg–O": 2.06, "Y–O": 2.26}, "neighbours": {"Y": "8 O at 2.26 to 2.70 Å [1 more O at 3.16 Å]", "Mg": "6 O (4 at 2.06 and 2 at 2.07 Å) [MgO₆ octahedron]", "V": "6 O (2 at 1.88, 2 at 1.96 and 2 at 1.99 Å) [VO₆ octahedron]", "O1": "1 V at 1.96 Å, 1 Mg at 2.07 Å and 3 Y (1 at 2.27, 1 at 2.48 and 1 at 2.63 Å)", "O2": "1 V at 1.99 Å, 1 Mg at 2.06 Å and 3 Y (1 at 2.27, 1 at 2.45 and 1 at 2.70 Å)", "O3": "1 V at 1.88 Å, 1 Mg at 2.06 Å and 2 Y at 2.26 and 2.32 Å"}, "shortest_distances_of_other_pairs_Å": {"Y–Mg": 3.05, "Y–V": 3.07, "Y–Y": 3.7, "Mg–V": 3.74}, "lowest_mixture_of_other_formulas": [{"formula": "YVO4", "space_group": "I4_1/amd", "share_of_atoms": 0.3, "formation_energy_eV_per_atom": -3.222, "structure_is_from": "the Materials Project"}, {"formula": "Y2O3", "space_group": "Ia-3", "share_of_atoms": 0.25, "formation_energy_eV_per_atom": -3.96, "structure_is_from": "the Materials Project"}, {"formula": "YVO3", "space_group": "Pnma", "share_of_atoms": 0.25, "formation_energy_eV_per_atom": -3.285}, {"formula": "MgO", "space_group": "Fm-3m", "share_of_atoms": 0.2, "formation_energy_eV_per_atom": -3.047, "structure_is_from": "the Materials Project"}], "energy_above_that_mixture_meV_per_atom": 5}, "notes_on_the_results": {"notes": ["Through its 8 O, Y shares faces with 1 Mg and 1 V, edges with 4 Y, 2 Mg and 2 V, and corners with 6 Y, 1 Mg and 1 V. Through its 6 O, Mg shares faces with 2 Y, edges with 4 Y, and corners with 2 Y and 6 V. Through its 6 O, V shares faces with 2 Y, edges with 4 Y, and corners with 2 Y and 6 Mg.", "Another structure of this formula, one built by analogy with a form of La₂MgVO₆, in space group R-3, lies 65 meV per atom above the crystal.", "Occupations of the d shells' natural orbitals, out of 1 for each spin, with U = 1 eV on V: V, majority 0.98, 0.37, 0.30, 0.21 × 2 and minority 0.32, 0.29, 0.18, 0.17, 0.12.", "The electrons with a U may settle in several states, and this is the lowest that a search found in this cell."]}, "run_times": {"relaxation_and_ground_state": ["The learned potential PET-OMat, first guess at the structure, which DFT may not use (20 atoms): 9 s on 4 vCPUs (AMD EPYC).", "r²SCAN+U single point, 10 runs: from 12 s (20 atoms, 36 k-points, light settings) to 57 s (40 atoms, 12 k-points, spin-polarised, light settings) on 4 vCPUs (AMD EPYC), summing to 4.7 min.", "r²SCAN+U single point, 13 runs (spin-polarised): from 9 s (20 atoms, 36 k-points, light settings) to 1.9 min (40 atoms, 96 k-points) on 16 vCPUs (AMD EPYC), summing to 7.0 min.", "r²SCAN+U search for the lowest filling of the orbitals, 2 runs (spin-polarised, light settings): 53 s (40 atoms, 6 k-points) and 1.7 min (20 atoms, 12 k-points) on 4 vCPUs (AMD EPYC).", "r²SCAN+U relaxation (20 atoms, 48 k-points, spin-polarised, 7 steps): 29 s on 16 vCPUs (AMD EPYC).", "r²SCAN+U single point with band energies, 3 runs (40 atoms, 96 k-points, spin-polarised): from 96 s (bands at 10 k-points) to 2.8 min (bands at 82 k-points) on 16 vCPUs (AMD EPYC), summing to 6.5 min.", "Together these used 4.2 vCPU-hours."]}}